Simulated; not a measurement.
{"formula": "NaY(PO4)F", "space_group": "C2/m", "property": "point defect", "of": {"defect": "Yb on Na's site"}, "method": {"name": "r²SCAN supercell at one k-point, searched from several starting structures in PBEsol, corrected for its size, and set against HSE06's band edges", "program": "VASP 6.6.1, with our DFT code for the band edges and the permittivity, and pydefect 0.10.1 for the correction", "known_error": "Levels of a 4f shell weren't checked against measurement, but in r²SCAN Eu's lay 1.1 and 2.9 eV nearer the valence band, in two crystals, than an empirical model of spectra puts them; formation energies were 0.5 eV off for Schottky and Frenkel pairs, nearly all in halides, and a like calculation of neutral oxygen vacancies was 0.8 eV off."}, "notes": ["Charges from +2 to −3 were calculated, in a supercell of 64 atoms whose images lie 9.5 Å apart. There, at one mean-value k-point, away from Γ, VASP relaxed 23 defect structures with PBEsol, and then, with r²SCAN, the best at each charge that the defect held. A relaxation stops, often at its first step in the second functional, once it is predicted to gain under 4 meV more in the first or 8 meV in the second, and that gain is counted. One that runs out of steps may have up to 50 meV left. The size correction (after Kumagai and Oba) uses a static permittivity of 8.4 to 12.1 by axis.", "Only the nearest neighbours are listed, so longer bonds may be left out.", "The remaining notes are on the crystal's structure and ground state.", "The gap in r²SCAN is typically 20 to 30% too narrow, by our tests."], "caution": "Some of these results are doubtful; see the notes after them.", "values": {"stable_charges": null, "transition_levels": null, "formation_energy_with_fermi_level_at_valence_band_top_eV": null, "formation_energy_with_fermi_level_in_mid_gap_eV": null}, "structure": {"cell": {"a": 8.916, "b": 6.936, "c": 6.472, "beta": 105.99}, "sites": [["Na", "4g", 0, 0.205, 0], ["Y", "4i", 0.2172, 0, 0.6175], ["P", "4i", 0.346, 0, 0.2233], ["O", "4i", 0.2411, 0, 0.992], ["O", "4i", 0.4821, 0, 0.7744], ["O", "8j", 0.1938, 0.3243, 0.6544], ["F", "4i", 0.0192, 0, 0.3096]], "relaxed_in": "r²SCAN", "starting_structure": "a calculated one from the Materials Project"}, "ground_state": {"method": "r²SCAN", "program": "our DFT code", "energy_above_hull_meV_per_atom": 2, "magnetic_order": "none"}, "notes_on_the_results": {"notes": ["The band edges are HSE06's, by our DFT code, 7.5 eV apart. Aligned by the mean electrostatic potential, HSE06's valence-band top lies 0.84 eV below r²SCAN's, and its conduction-band bottom 0.23 eV above r²SCAN's, whose gap is 6.44 eV with the supercell's settings. Unless it is said below, a deep level stays put while those edges move, so its depth changes by that edge's shift.", "The defect's levels aren't settled, since at a charge of −1 and −3 the whole cell rearranged. Started from the same rearrangement, the perfect supercell gains nothing that matters in PBEsol, so the rearrangement is the defect's own, and reaches too far for this cell.", "The study goes on without counting those runs of the defect, so none of the numbers below is settled. As the Fermi level rises through the gap, the defect's charge goes from +2 to +1, then −2, then −3. (+2/+1) lies 3.03 eV above the valence-band top and 4.49 eV below the conduction-band bottom. (+1/−2) lies 6.60 eV above the valence-band top and 0.92 eV below the conduction-band bottom. It takes more than one electron at once (negative U), and there the charge 0 lies 0.07 eV higher with its electron self-trapped (and its self-interaction taken out) and −1 lies 1.23 eV higher. (−2/−3) lies 6.86 eV above the valence-band top and 0.66 eV below the conduction-band bottom.", "At a charge of +1, it has 2 F at 2.38 Å, 6 O at 2.46 to 2.99 Å and 1 Na at 3.00 Å, where Na had 2 F at 2.42 Å, 6 O at 2.49 to 3.02 Å and 1 Na at 2.84 Å. At a charge of +2, with one unpaired electron and 91% of the atoms' spin on one Yb, it has 2 F at 2.27 Å and 8 O at 2.32 to 3.07 Å, where Na had 2 F at 2.42 Å, 6 O at 2.49 to 3.02 Å and 1 Na at 2.84 Å (of which 1 Na is now 3.08 Å away). At a charge of −2, with one unpaired electron and 51% of the atoms' spin on one Y, it has 2 F at 2.35 to 2.63 Å, 5 O at 2.41 to 2.82 Å and 1 P at 2.74 Å, where Na had 2 F at 2.42 Å, 6 O at 2.49 to 3.02 Å and 1 Na at 2.84 Å (of which 1 Na is now 3.22 Å away and 3 O are now 3.16 to 3.65 Å away), and lies 0.6 Å off the site, and one O atom has moved 1.5 Å away from the defect's site. At a charge of −3, it has 4 O at 2.39 to 2.61 Å, 2 F at 2.51 Å and 2 P at 2.83 to 2.86 Å, where Na had 2 F at 2.42 Å, 6 O at 2.49 to 3.02 Å, 1 Na at 2.84 Å and 1 P at 3.04 Å (of which 1 Na is now 3.28 Å away and 3 O are now 3.14 to 3.67 Å away), and lies 0.5 Å off the site, and one O atom has moved 1.6 Å away from the defect's site.", "Formation energy, not settled: 0.24 eV with the Fermi level in mid-gap (−6.56 eV at the valence-band top and 0.56 eV at the conduction-band bottom), under the conditions of growth that favour the defect most, with chemical potentials, counted from the elements at 0 K, of −2.82 eV for Yb and −1.18 eV for Na, in equilibrium with solid NaF from the Materials Project, solid YPO₄ from the Materials Project, solid Yb₃O₄ from the Materials Project, solid YbP₃ (structure by analogy), solid NaYF₄ from the Materials Project and solid YbOF (structure by analogy). Where the energy is below zero, the defect would form until it had moved the Fermi level. These energies put the crystal 2 meV per atom above its competing phases of other formulas, which is within the functional's error, so it is taken as level with them, which narrows the chemical potentials' range or fixes them.", "At a charge of +2 the defect can capture an electron from the conduction-band bottom, which frees 4.49 eV. Its luminescence isn't settled, since its levels aren't, so these numbers are only for information. The atoms then move, by 2.8 amu^½ Å in mass-weighted distance, and give 1.28 eV to phonons, so the emission peaks at 3.20 eV. Of that relaxation, 0.56 eV is the correction for the cell's size, mostly for the ions' polarisation beyond it. The motion and its forces are only those within the cell. By the forces that set off that motion, the phonons' mean energy is 62 meV, and so the Huang–Rhys factor is 21. That makes the band 0.66 eV wide at half its height in the cold, and 0.73 eV at 300 K. The two states' parabolas cross 2.0 eV up, which is the classical barrier to capture without light. Any error in HSE06's gap passes into these energies.", "At a charge of −1 and −3 at least one starting structure didn't settle, or rearranged the whole cell, and is left out. Where Yb has a partly filled d or f shell, its levels are less sure, since r²SCAN misplaces such a shell. Spin–orbit coupling is left out, though it is strong in the f shell of Yb. Not every starting structure settled in the search for a distortion that traps an electron at a charge of +1, so a lower state at a charge of 0 may have been missed.", "These further numbers aren't settled. States at a charge of −1 and −3 aren't counted, since the whole cell rearranged. If they are counted, then by r²SCAN's own states, at +2, +1, 0, −1, −2 and −3, without the trapped one, (+1/−1) lies 1.32 eV below the conduction-band bottom, and (−1/−3) lies 0.67 eV below the conduction-band bottom. At a charge of 0 the search for a trapped electron found one that is bound by 1.11 eV, but its level reached the gap's other edge, where this method can't follow it. The distortion that traps the electron costs 1.44 eV, so that its light would peak at 4.96 eV."]}, "run_times": {"this_property": ["Our DFT code, r²SCAN single point (16 atoms, 48 k-points): 9 s on 4 vCPUs (Intel Xeon).", "Our DFT code, HSE06 single point with band energies (16 atoms, 30 k-points, bands at 2 k-points): 37 s on 16 vCPUs (Intel Xeon).", "Our DFT code, r²SCAN single point with band energies (16 atoms, 100 k-points, bands at 4 k-points): 13 s on 4 vCPUs (Intel Xeon).", "Our DFT code, r²SCAN DFPT Γ-point phonons, permittivity and Born charges with their ground state (16 atoms, 48 k-points, further k-points of its own for the field's response): 28 s on 16 vCPUs (AMD EPYC).", "pydefect, finite-size charge corrections, 41 runs: 1 to 5 s each on 4 vCPUs, summing to 1.8 min.", "Its runs, timed or not, include those on the perfect crystal, and any on an element, but not those behind its hull of competing phases."]}}